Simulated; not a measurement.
{"formula": "BaCaPBr", "space_group": "R3m", "property": "refractive index and optical absorption", "method": {"name": "r²SCAN+rVV10 by independent particles, moved to HSE06's gap, without excitons, local fields, phonons or spin–orbit coupling", "program": "dft", "known_error": "In our tests on 54 crystals with direct gaps over 1.2 eV, it missed the refractive index measured below the gap by 3% on average, while Abbe numbers were about a quarter too high, and absorption near the edge was often only half the measured."}, "notes": ["The onsets share the error of HSE06's gap. In our tests on 150 semiconductors to which it gave 1 to 4 eV, HSE06 missed the measured gap by 0.3 eV on average, and was up to about 1 eV too narrow in ionic ones.", "Coordinates of k are in the reciprocal axes of the conventional cell.", "The remaining notes are on the crystal's structure and ground state.", "The gap in r²SCAN+rVV10 is typically 20 to 30% too narrow, by our tests."], "structure": {"cell": {"a": 4.43, "c": 22.268}, "sites": [["Ba", "3a", 0, 0, 0], ["Ca", "3a", 0, 0, 0.4731], ["P", "3a", 0, 0, 0.7461], ["Br", "3a", 0, 0, 0.229]], "relaxed_in": "r²SCAN+rVV10", "starting_structure": "a calculated one from the Alexandria database"}, "values": {"refractive_index_at_long_wavelengths": 2.32, "electronic_permittivity": 5.37, "refractive_index_at_589_nm": 2.64, "refractive_index_at_589_nm_by_polarisation": {"across c": 2.68, "along c": 2.56}, "birefringence_at_long_wavelengths": 0.029, "birefringence_at_589_nm": 0.122, "abbe_number": null, "onset_of_direct_absorption_at_1_per_μm_eV": 2.23, "onset_above_band_gap_eV": 0.16, "onset_of_direct_absorption_at_10_per_μm_eV": 2.57, "direct_absorption_at_589_nm_per_μm": 0, "efficiency_of_an_ideal_solar_cell_0.5_μm_thick_by_direct_absorption_percent": 16.3}, "ground_state": {"method": "r²SCAN+rVV10", "program": "dft", "energy_above_hull_meV_per_atom": 31, "magnetic_order": "none"}, "notes_on_the_results": {"notes": ["Every transition is moved up by 0.51 eV, which makes the least direct gap 2.22 eV, as in HSE06. The band gap in HSE06 is 2.07 eV, and without phonons nothing is absorbed between the two.", "The transition across r²SCAN+rVV10's least direct gap, at the zone-boundary point k = (0, 0.5, 1), is weak: its Kane energy 2|p|²/m is 0.49 eV, as a mean over polarisations (0.73 across c and 0.00 along c). The first transition at that point whose mean Kane energy is 1 eV or more lies 3.05 eV higher.", "Some polarisation reaches 1 per μm at 2.22 eV, and at 2.39 eV all of them do, a spread of 0.17 eV. By axis, it is first reached at 2.22 eV across c and 2.39 eV along c.", "Up to 9 eV, the mean ε₂, smoothed by 0.1 eV, has 5 peaks, of which the lowest in energy and the most prominent are 3.9 at 3.3 eV, 5.7 at 4.3 eV, 5.9 at 5.8 eV and 5.3 at 6.8 eV.", "The mean index rises by 0.2734 from 656 to 486 nm, for an Abbe number of 6.0, which doesn't count, since the crystal absorbs at or near those wavelengths.", "Sunlight (AM1.5G) offers 13.1 mA/cm² above the band gap of 2.07 eV, of which a film 500 nm thick on a mirror, with no reflection at its front, absorbs 10.0 by direct transitions. With only the radiative loss of a perfect absorber with that gap, a film's efficiency would be 16.3%."]}, "run_times": {"this_property": ["HSE06 single point with band energies (4 atoms, 75 k-points, bands at 4 k-points): 9 s on 16 vCPUs (Intel Xeon).", "r²SCAN+rVV10 single point with independent-particle optics (4 atoms, 196 k-points, 49 bands, k·p interpolation between the k-points): 29 s on 4 vCPUs (Intel Xeon).", "r²SCAN+rVV10 single point with independent-particle optics (4 atoms, 196 k-points, 1 k-point for the optics, 19 empty bands): 23 s on 4 vCPUs (Intel Xeon).", "Together these used 5.9 vCPU-minutes."]}}